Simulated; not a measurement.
{"formula": "RbZnP", "space_group": "P-6m2", "property": "band gap", "method": {"name": "HSE06, without phonons or spin–orbit coupling, but for the values that name the coupling", "program": "dft", "known_error": "In our tests on 150 semiconductors to which it gave 1 to 4 eV, HSE06 missed the measured gap by 0.3 eV on average, and was up to about 1 eV too narrow in ionic ones."}, "structure": {"cell": {"a": 4.062, "c": 5.381}, "sites": [["Rb", "1a", 0, 0, 0], ["Zn", "1d", "1/3", "2/3", 0.5], ["P", "1f", "2/3", "1/3", 0.5]], "relaxed_in": "r²SCAN+rVV10", "starting_structure": "a calculated one from the Alexandria database"}, "values": {"band_gap_eV": 1.46, "gap_type": "indirect", "valence_top_at": "A", "conduction_bottom_at": "Γ", "least_direct_gap_eV": 1.54, "least_direct_gap_at": "Γ", "band_gap_with_spin_orbit_eV": 1.45}, "ground_state": {"method": "r²SCAN+rVV10", "program": "dft", "energy_above_hull_meV_per_atom": 0, "band_gap_eV": 1.06, "magnetic_order": "none"}, "notes_on_the_results": {"notes": ["The gap with spin–orbit coupling is HSE06's, less the 0.01 eV that the coupling takes from the gap in r²SCAN on this structure."]}, "run_times": {"this_property": ["HSE06 single point with band energies (3 atoms, 245 k-points, bands at 2 k-points): 9 s on 16 vCPUs (Intel Xeon).", "r²SCAN single point, 2 runs (3 atoms): 6 s (180 k-points) and 7 s (567 k-points) on 4 vCPUs (Intel Xeon).", "r²SCAN single point with band energies, 2 runs (3 atoms, 180 k-points): 6 s (bands at 6 k-points) and 8 s (bands at 79 k-points) on 4 vCPUs (Intel Xeon).", "r²SCAN+SOC single point with band energies (3 atoms, 180 k-points, with a search for the band edges over many further k-points): 16 s on 4 vCPUs (Intel Xeon).", "Together these used 5.3 vCPU-minutes.", "Of these, the runs added for a study of the band edges with spin–orbit coupling (methods run: r²SCAN, r²SCAN+SOC) used 2.9 vCPU-minutes.", "A calculation may also rest on runs that weren't added for it."]}}